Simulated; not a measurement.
{"formula": "Sr2AlSi2", "space_group": "C2/m", "property": "relaxed structure and formation energy", "method": {"name": "r²SCAN", "program": "dft", "known_error": "On alloys and other crystals with few anions or none in our tests, it missed measured formation enthalpies by 0.05 eV per atom and volumes by 1.5% on average. Its competing phases and elements may have used any of our builds. Put on one zero, their energies agreed within 0.13 meV per atom in nine of ten, but about one magnetic run in fifty ended in another state."}, "notes": ["A learned potential took the relaxation's first steps, and DFT finished it. No distortion of lower symmetry was looked for, except any that an order of spins or orbitals brings, so the crystal may be unstable against one.", "The hull is built from a list of measured and predicted phases of these elements, in the same method. Most of those were relaxed by a learned potential and then loosely by DFT, which in a few left the potential's cell as it was.", "The states at the Fermi level are averaged over about 0.1 eV.", "A label such as Sr1 counts that element's sites, in the structure's order.", "The formation energy is relative to fcc Sr (ferromagnetic in r²SCAN, unlike the real metal; the moments lower that metal by about 8 meV per Sr atom), fcc Al and diamond Si.", "Our list of phases has no other structure of this formula, so none was compared."], "values": {"formation_energy_eV_per_atom": -0.423, "energy_above_hull_meV_per_atom": 75, "cohesive_energy_eV_per_atom": 3.73, "band_gap_eV": 0.0, "states_at_fermi_level_per_eV_per_atom": 0.39, "unenhanced_sommerfeld_coefficient_mJ_per_K2_per_mol_of_atoms": 0.92, "density_g_per_cm3": 3.27, "volume_Å3_per_atom": 26.22, "magnetic_order": "none", "dimensions_of_bonding": 3, "is_polar": false, "nearest_neighbours_Å": {"Si–Si": 2.34, "Al–Si": 2.49, "Sr–Si": 3.15}, "neighbours": {"Sr1": "6 Si at 3.15 to 3.54 Å, 2 Al at 3.28 Å and 5 Sr (2 at 3.78, 1 at 3.86 and 2 at 4.17 Å)", "Sr2": "7 Si at 3.28 to 3.58 Å, 4 Al (1 at 3.38 and 3 at 3.41 Å) and 2 Sr at 4.17 Å", "Al": "3 Si (1 at 2.49 and 2 at 2.54 Å) and 6 Sr (2 at 3.28, 1 at 3.38 and 3 at 3.41 Å)", "Si1": "1 Si at 2.34 Å, 2 Al at 2.54 Å and 6 Sr at 3.24 to 3.58 Å", "Si2": "1 Al at 2.49 Å, 1 Si at 2.54 Å (Al–Si–Si 113°) and 7 Sr at 3.15 to 3.54 Å"}, "lowest_mixture_of_other_formulas": [{"formula": "SrAlSi", "space_group": "P-6m2", "share_of_atoms": 0.6, "formation_energy_eV_per_atom": -0.466, "structure_is_from": "the Materials Project"}, {"formula": "SrSi", "space_group": "Cmcm", "share_of_atoms": 0.4, "formation_energy_eV_per_atom": -0.547, "structure_is_from": "the Materials Project"}], "energy_above_that_mixture_meV_per_atom": 75}, "structure": {"cell": {"a": 11.838, "b": 4.469, "c": 10.885, "beta": 114.43}, "sites": [["Sr", "4i", 0.111, 0, 0.4109], ["Sr", "4i", 0.2809, 0, 0.8459], ["Al", "4i", 0.4472, 0, 0.1868], ["Si", "4i", 0.0362, 0, 0.915], ["Si", "4i", 0.4021, 0, 0.3909]], "relaxed_in": "r²SCAN", "before_relaxation": {"source": "a calculated one from the Alexandria database", "space_group": "C2/m", "cell": {"a": 11.879, "b": 4.469, "c": 10.895, "beta": 114.73}, "sites": [["Sr", "4i", 0.1111, 0, 0.4106], ["Sr", "4i", 0.281, 0, 0.8446], ["Al", "4i", 0.4469, 0, 0.1868], ["Si", "4i", 0.0385, 0, 0.9166], ["Si", "4i", 0.4015, 0, 0.3913]]}}, "notes_on_the_results": {"notes": ["No lower state came from starting with parallel or opposed spins."]}, "run_times": {"relaxation_and_ground_state": ["The learned potential PET-MAD, first guess at the structure, which DFT may not use (10 atoms): 12 s on 4 vCPUs (Intel Xeon).", "r²SCAN single point, 4 runs (10 atoms): from 7 s (128 k-points, light settings) to 12 s (50 k-points, spin-polarised) on 4 vCPUs (AMD EPYC), summing to 39 s.", "r²SCAN single point, 8 runs: from 7 s (10 atoms, 400 k-points) to 14 s (10 atoms, 128 k-points, spin-polarised, light settings) on 16 vCPUs (AMD EPYC), summing to 83 s.", "r²SCAN relaxation (10 atoms, 180 k-points, 7 steps): 11 s on 16 vCPUs (AMD EPYC).", "r²SCAN single point with band energies (10 atoms, 200 k-points, bands at 282 k-points): 12 s on 16 vCPUs (AMD EPYC).", "Together these used 32 vCPU-minutes."]}}